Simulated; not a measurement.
{"formula": "NaSr2SbBr8", "space_group": "P2/m", "property": "electric field gradients and quadrupole couplings", "method": {"name": "r²SCAN+rVV10", "program": "dft", "known_error": "In our tests on 74 crystals, 83 quadrupole couplings of various elements lay typically 10% from the measured ones, and within 25% four times in five, though small ones can be far off."}, "notes": ["The gradients are for atoms at rest. Vzz is the tensor's principal value of largest size. A coupling is the size of eQVzz/h, for the isotope's tabulated quadrupole moment Q (Stone, IAEA, INDC(NDS)-0833, 2021). A site's number counts its element's sites in the structure's order.", "Spin–orbit coupling is left out, which can move the gradients at and beside Sb. In our tests it moved some heavy elements' by next to nothing, and Bi's in Bi₂Se₃ by over half.", "The remaining notes are on the crystal's structure and ground state.", "The gap of a halide in r²SCAN+rVV10 is typically 25 to 35% too narrow, by our tests.", "With spin–orbit coupling a gap in r²SCAN+rVV10 is usually too narrow, so it needn't be nearer the real one than the gap without."], "values": {"sites": {"Na": {"Vzz_1e21_V_per_m2": -0.65, "asymmetry": 0.78, "isotope": "23Na", "quadrupole_coupling_size_MHz": 1.65, "highest_NQR_line_MHz": 0.902}, "Sr": {"Vzz_1e21_V_per_m2": 1.63, "asymmetry": 0.72, "isotope": "87Sr", "quadrupole_coupling_size_MHz": 12.0, "highest_NQR_line_MHz": 1.92}, "Sb": {"Vzz_1e21_V_per_m2": 6.04, "asymmetry": 0.02, "isotope": "121Sb", "quadrupole_coupling_size_MHz": 79.3, "highest_NQR_line_MHz": 23.8}, "Br1": {"Vzz_1e21_V_per_m2": -6.43, "asymmetry": 0.35, "Vzz_axis": "at 78° to its shortest bond (to Na)", "isotope": "79Br", "quadrupole_coupling_size_MHz": 48.0, "highest_NQR_line_MHz": 24.5}, "Br2": {"Vzz_1e21_V_per_m2": 24.6, "asymmetry": 0.37, "Vzz_axis": "towards a neighbouring Sb", "isotope": "79Br", "quadrupole_coupling_size_MHz": 183, "highest_NQR_line_MHz": 93.8}, "Br3": {"Vzz_1e21_V_per_m2": 25.3, "asymmetry": 0.37, "Vzz_axis": "towards a neighbouring Sb", "isotope": "79Br", "quadrupole_coupling_size_MHz": 189, "highest_NQR_line_MHz": 96.7}}}, "structure": {"cell": {"a": 6.63, "b": 8.956, "c": 6.949, "beta": 90.74}, "sites": [["Na", "1a", 0, 0, 0], ["Sr", "2l", 0.5, 0.2442, 0.5], ["Sb", "1b", 0, 0.5, 0], ["Br", "2m", 0.2478, 0, 0.3382], ["Br", "2n", 0.2353, 0.5, 0.3441], ["Br", "4o", 0.2385, 0.267, 0.8582]], "relaxed_in": "r²SCAN+rVV10", "starting_structure": "a calculated one from the Alexandria database"}, "ground_state": {"method": "r²SCAN+rVV10", "program": "dft", "energy_above_hull_meV_per_atom": 61, "magnetic_order": "none"}, "notes_on_the_results": {"notes": ["By Löwdin's projections, Br1's p orbital along the axis of Vzz holds 1.87 electrons, and the two across it 1.82 each on average; Br2's p orbital along the axis of Vzz holds 1.64 electrons, and the two across it 1.87 each on average; Br3's p orbital along the axis of Vzz holds 1.64 electrons, and the two across it 1.90 each on average. These counts move charge from anions to cations, so they compare only between sites with like neighbours, and to about 0.03 electron. In our tests such counts followed large changes of a gradient, but not always those of about 10%."]}, "run_times": {"this_property": ["r²SCAN+rVV10 single point with electric field gradients (12 atoms, 96 k-points): 16 s on 16 vCPUs (Intel Xeon).", "r²SCAN+rVV10 single point (12 atoms, 96 k-points): 14 s on 16 vCPUs (Intel Xeon).", "Together these used 8.0 vCPU-minutes."]}}